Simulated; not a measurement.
{"formula": "NbVRh", "space_group": "Imma", "property": "optical response and colour of a metal", "method": {"name": "r²SCAN", "program": "dft", "known_error": "In our tests on 21 metals, its reflectance near 633 nm missed the measured one by 4 percentage points in the median, but by 19 to 28 in copper, TiN and AuAl₂, and in an earlier test by 38 in VN."}, "notes": ["The spectrum is that of independent particles, without local fields or spin–orbit coupling. The free electrons' damping isn't calculated, but taken as 0.1 eV. The transitions between bands are smeared by 0.1 eV, and their lifetimes, which would smooth peaks and dips, are left out.", "A reflectance is a flat surface's at normal incidence, and the colour is that of its mirror reflection in daylight. They and ε are means over polarisations. The film is free-standing and has that mean ε, and the sunlight is AM1.5G. The sphere is far smaller than the wavelength, and a value for a range is a mean over photon energy.", "The lowest plasmon is taken as the first energy at which ε₁ rises through zero with an ε₂ under 2, or under 5 if that zero is sharp. The strongest peak of energy loss can lie far higher. Over 8 eV ε₁ often grazes zero, so the plasmon can be many eV wide, and another zero could have counted. Its energy hasn't been tested against measurement."], "structure": {"cell": {"a": 4.916, "b": 5.258, "c": 7.02}, "sites": [["Nb", "4e", 0, 0.25, 0.6189], ["V", "4c", 0.25, 0.25, 0.25], ["Rh", "4a", 0, 0, 0]], "relaxed_in": "r²SCAN", "starting_structure": "a calculated one from the Alexandria database"}, "values": {"unscreened_plasma_energy_of_free_electrons_eV": 3.23, "least_unscreened_plasma_energy_over_polarisations_eV": 2.65, "polarisation_of_plasmon_and_onset": "along a", "lowest_plasmon_eV": 10.11, "interband_onset_eV": null, "reflectance_percent": {"450 nm": 60, "550 nm": 62, "633 nm": 62, "650 nm": 62}, "permittivity_at_633_nm": {"ε1": 0.95, "ε2": 35}, "interband_ε2": {"0.5 eV": 111, "0.75 eV": 60, "1 eV": 49, "1.25 eV": 43, "1.5 eV": 43, "2 eV": 34, "3 eV": 21, "5 eV": 12}, "colour_CIELAB": {"L*": 83, "a*": -1, "b*": 2, "C*": 2}, "sunlight_absorbed_by_an_opaque_piece_percent": 36, "daylight_through_a_10_nm_film_percent": 12, "width_of_hyperbolic_range_eV": 0.0, "absorption_of_a_small_sphere_in_water_um2_per_um3": {"400 to 700 nm": 9.5, "700 to 1350 nm": 3.2}, "mean_interband_ε2_from_800_to_2500_nm": 55}, "ground_state": {"method": "r²SCAN", "program": "dft", "energy_above_hull_meV_per_atom": 25, "magnetic_order": "none"}, "notes_on_the_results": {"notes": ["The free electrons' plasma energy is 3.23 eV (3.5 along a, 3.5 along b and 2.7 along c). The plasmon is given for light polarised along a, where the crystal conducts best. That polarisation's ε₁ first rises through zero at 1.14 eV, but with an ε₂ of 46 that is too damped to count as a plasmon. The lowest zero that is sharp, or has little loss, is the plasmon at 10.11 eV.", "For light polarised along a, the ε₂ of the transitions between bands is already over 1 at 0.3 eV, the lowest energy that is looked at, so no onset is given. A clear window, in which it stays under 1 just above the plasmon, is looked for only where the plasmon lies under 5 eV.", "At 633 nm, by axis, ε is −0.44 + 36i along a, −3.4 + 36i along b and 6.6 + 33i along c. Depending on the polarisation, it reflects 63% along a, 64% along b and 59% along c, a contrast of 5 points.", "The absorption of a small sphere of it in water has no strong, clear peak between 0.5 and 5 eV, but rises to 40 μm² per μm³ by 5 eV. The sphere's plasmon needs ε₁ near −3.5 and a small ε₂.", "From 1.75 eV to 2.33 eV, ε₁ is negative for one polarisation and positive for another, and that is the widest of several such stretches. But to count as hyperbolic it has to be larger in size than ε₂ in both, and no such range is 0.05 eV wide. Within that stretch it comes nearest at 2.21 eV, where ε is −2.3 + 30i along a, −3.6 + 31i along b and 4.3 + 36i along c."]}, "run_times": {"this_property": ["r²SCAN single point with independent-particle optics (6 atoms, 9×9×9 k-mesh, 104 bands, k·p interpolation between the k-points): 88 s on 4 vCPUs (AMD EPYC)."]}}